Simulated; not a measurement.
{"formula": "Al10Si2O19", "space_group": "Pm", "property": "infrared spectrum", "method": {"name": "r²SCAN, from the harmonic vibrations at Γ and the Born charges", "program": "dft", "known_error": "In our tests of r²SCAN on 200 measured infrared and Raman lines of 41 crystals, half of the frequencies were within 1.6% and nine in ten within 7%, soft ones worst, but no intensity was compared with a measurement."}, "notes": ["By symmetry, the optical modes are 60A′ + 30A″, seen in both Raman and infrared spectra.", "Only a few kinds of bond are examined in naming a mode's motion, so it may also stretch others.", "The lines are at their harmonic, transverse frequencies. Stability away from Γ wasn't calculated. Intensities are areas, averaged over directions and for a mole of the formula as it's written. A relative one has the largest as 100. Brackets give the direction of the field that is absorbed. Only the main shares of the kinetic energy are given.", "The remaining notes are on the crystal's structure and ground state.", "The gap in r²SCAN is typically 20 to 30% too narrow, by our tests."], "caution": "The crystal's structure or ground state is in some doubt; see the notes after the results.", "structure": {"cell": {"a": 7.446, "b": 2.896, "c": 16.071, "beta": 90.77}, "sites": [["Al", "1a", 0, 0, 0], ["Al", "1a", 0.0021, 0, 0.4744], ["Al", "1a", 0.0975, 0, 0.2963], ["Al", "1a", 0.1961, 0, 0.7312], ["Al", "1a", 0.5888, 0, 0.0204], ["Al", "1a", 0.6997, 0, 0.3159], ["Al", "1b", 0.3169, 0.5, 0.8974], ["Al", "1b", 0.3697, 0.5, 0.4115], ["Al", "1b", 0.8456, 0.5, 0.1585], ["Al", "1b", 0.8623, 0.5, 0.6374], ["Si", "1a", 0.4932, 0, 0.5828], ["Si", "1a", 0.693, 0, 0.8464], ["O", "1a", 0.1811, 0, 0.9324], ["O", "1a", 0.2323, 0, 0.4566], ["O", "1a", 0.347, 0, 0.6514], ["O", "1a", 0.4783, 0, 0.858], ["O", "1a", 0.5186, 0, 0.3842], ["O", "1a", 0.6947, 0, 0.6243], ["O", "1a", 0.7127, 0, 0.1102], ["O", "1a", 0.78, 0, 0.9413], ["O", "1a", 0.9135, 0, 0.3719], ["O", "1a", 0.986, 0, 0.6801], ["O", "1a", 0.9796, 0, 0.2033], ["O", "1b", 0.213, 0.5, 0.7909], ["O", "1b", 0.2241, 0.5, 0.3146], ["O", "1b", 0.469, 0.5, 0.9965], ["O", "1b", 0.4888, 0.5, 0.5296], ["O", "1b", 0.6991, 0.5, 0.2562], ["O", "1b", 0.7496, 0.5, 0.8023], ["O", "1b", 0.9376, 0.5, 0.5295], ["O", "1b", 0.9916, 0.5, 0.0575]], "relaxed_in": "r²SCAN", "starting_structure": "a calculated one from the Materials Project"}, "values": {"infrared_active_lines": 90, "strongest_line_cm-1": 841, "its_intensity_km_per_mol": 1616, "total_intensity_km_per_mol": 22366, "highest_polar_longitudinal_frequency_cm-1": 1260, "lines": [{"frequency_cm-1": 70, "symmetry": "A′ (⊥ b)", "relative_intensity": 0, "raman_active": true, "kinetic_energy": "O 50%, Al 41%"}, {"frequency_cm-1": 94, "symmetry": "A″ (∥ b)", "relative_intensity": 0, "raman_active": true, "kinetic_energy": "O 49%, Al 37%"}, {"frequency_cm-1": 95, "symmetry": "A′ (⊥ b)", "relative_intensity": 0, "raman_active": true, "kinetic_energy": "O 57%, Al 33%"}, {"frequency_cm-1": 109, "symmetry": "A′ (⊥ b)", "relative_intensity": 0, "raman_active": true, "kinetic_energy": "O 59%, Al 27%"}, {"frequency_cm-1": 119, "symmetry": "A″ (∥ b)", "relative_intensity": 0, "raman_active": true, "kinetic_energy": "Al 47%, O 46%"}, {"frequency_cm-1": 129, "symmetry": "A′ (⊥ b)", "relative_intensity": 0, "raman_active": true, "kinetic_energy": "O 54%, Al 31%, Si 15%"}, {"frequency_cm-1": 149, "symmetry": "A″ (∥ b)", "relative_intensity": 2, "raman_active": true, "kinetic_energy": "O 68%, Al 23%"}, {"frequency_cm-1": 158, "symmetry": "A′ (⊥ b)", "relative_intensity": 2, "raman_active": true, "kinetic_energy": "O 58%, Al 39%"}, {"frequency_cm-1": 167, "symmetry": "A′ (⊥ b)", "relative_intensity": 0, "raman_active": true, "kinetic_energy": "O 63%, Al 36%"}, {"frequency_cm-1": 170, "symmetry": "A″ (∥ b)", "relative_intensity": 0, "raman_active": true, "kinetic_energy": "O 43%, Al 31%, Si 26%"}, {"frequency_cm-1": 189, "symmetry": "A″ (∥ b)", "relative_intensity": 0, "raman_active": true, "kinetic_energy": "Al 56%, O 39%"}, {"frequency_cm-1": 190, "symmetry": "A′ (⊥ b)", "relative_intensity": 0, "raman_active": true, "kinetic_energy": "O 63%, Al 29%"}, {"frequency_cm-1": 199, "symmetry": "A′ (⊥ b)", "relative_intensity": 0, "raman_active": true, "kinetic_energy": "O 71%, Al 27%"}, {"frequency_cm-1": 201, "symmetry": "A″ (∥ b)", "relative_intensity": 0, "raman_active": true, "kinetic_energy": "Al 55%, O 37%"}, {"frequency_cm-1": 206, "symmetry": "A″ (∥ b)", "relative_intensity": 1, "raman_active": true, "kinetic_energy": "Al 57%, O 43%"}, {"frequency_cm-1": 209, "symmetry": "A′ (⊥ b)", "relative_intensity": 2, "raman_active": true, "kinetic_energy": "O 65%, Al 29%"}, {"frequency_cm-1": 216, "symmetry": "A″ (∥ b)", "relative_intensity": 2, "raman_active": true, "kinetic_energy": "O 54%, Al 42%"}, {"frequency_cm-1": 232, "symmetry": "A′ (⊥ b)", "relative_intensity": 0, "raman_active": true, "kinetic_energy": "O 78%, Al 20%"}, {"frequency_cm-1": 234, "symmetry": "A′ (⊥ b)", "relative_intensity": 11, "raman_active": true, "kinetic_energy": "O 60%, Al 37%"}, {"frequency_cm-1": 235, "symmetry": "A″ (∥ b)", "relative_intensity": 1, "raman_active": true, "kinetic_energy": "Al 58%, O 41%"}, {"frequency_cm-1": 249, "symmetry": "A″ (∥ b)", "relative_intensity": 0, "raman_active": true, "kinetic_energy": "O 51%, Al 42%"}, {"frequency_cm-1": 255, "symmetry": "A′ (⊥ b)", "relative_intensity": 4, "raman_active": true, "kinetic_energy": "Al 51%, O 49%"}, {"frequency_cm-1": 266, "symmetry": "A″ (∥ b)", "relative_intensity": 1, "raman_active": true, "kinetic_energy": "Al 53%, O 42%"}, {"frequency_cm-1": 270, "symmetry": "A′ (⊥ b)", "relative_intensity": 0, "raman_active": true, "kinetic_energy": "O 57%, Al 29%"}, {"frequency_cm-1": 276, "symmetry": "A″ (∥ b)", "relative_intensity": 0, "raman_active": true, "kinetic_energy": "O 47%, Al 39%"}, {"frequency_cm-1": 277, "symmetry": "A′ (⊥ b)", "relative_intensity": 4, "raman_active": true, "kinetic_energy": "O 57%, Al 36%"}, {"frequency_cm-1": 293, "symmetry": "A′ (⊥ b)", "relative_intensity": 1, "raman_active": true, "kinetic_energy": "O 61%, Al 34%"}, {"frequency_cm-1": 308, "symmetry": "A″ (∥ b)", "relative_intensity": 3, "raman_active": true, "kinetic_energy": "O 61%, Al 39%"}, {"frequency_cm-1": 316, "symmetry": "A′ (⊥ b)", "relative_intensity": 0, "raman_active": true, "kinetic_energy": "O 60%, Al 35%"}, {"frequency_cm-1": 333, "symmetry": "A′ (⊥ b)", "relative_intensity": 3, "raman_active": true, "kinetic_energy": "O 66%, Al 26%"}, {"frequency_cm-1": 334, "symmetry": "A″ (∥ b)", "relative_intensity": 1, "raman_active": true, "kinetic_energy": "O 84%"}, {"frequency_cm-1": 342, "symmetry": "A′ (⊥ b)", "relative_intensity": 16, "raman_active": true, "kinetic_energy": "O 60%, Al 39%"}, {"frequency_cm-1": 348, "symmetry": "A′ (⊥ b)", "relative_intensity": 10, "raman_active": true, "kinetic_energy": "O 67%, Al 31%"}, {"frequency_cm-1": 374, "symmetry": "A′ (⊥ b)", "relative_intensity": 11, "raman_active": true, "kinetic_energy": "O 67%, Al 29%"}, {"frequency_cm-1": 375, "symmetry": "A′ (⊥ b)", "relative_intensity": 3, "raman_active": true, "kinetic_energy": "O 73%, Al 23%"}, {"frequency_cm-1": 379, "symmetry": "A″ (∥ b)", "relative_intensity": 0, "raman_active": true, "kinetic_energy": "O 96%"}, {"frequency_cm-1": 385, "symmetry": "A″ (∥ b)", "relative_intensity": 3, "raman_active": true, "kinetic_energy": "O 96%"}, {"frequency_cm-1": 387, "symmetry": "A′ (⊥ b)", "relative_intensity": 6, "raman_active": true, "kinetic_energy": "O 61%, Al 33%"}, {"frequency_cm-1": 409, "symmetry": "A′ (⊥ b)", "relative_intensity": 5, "raman_active": true, "kinetic_energy": "O 58%, Al 37%"}, {"frequency_cm-1": 418, "symmetry": "A″ (∥ b)", "relative_intensity": 22, "raman_active": true, "kinetic_energy": "O 85%"}, {"frequency_cm-1": 419, "symmetry": "A′ (⊥ b)", "relative_intensity": 0, "raman_active": true, "kinetic_energy": "O 68%, Al 29%"}, {"frequency_cm-1": 422, "symmetry": "A″ (∥ b)", "relative_intensity": 6, "raman_active": true, "kinetic_energy": "O 86%"}, {"frequency_cm-1": 424, "symmetry": "A′ (⊥ b)", "relative_intensity": 13, "raman_active": true, "kinetic_energy": "O 67%, Al 33%"}, {"frequency_cm-1": 432, "symmetry": "A′ (⊥ b)", "relative_intensity": 3, "raman_active": true, "kinetic_energy": "O 61%, Al 34%"}, {"frequency_cm-1": 451, "symmetry": "A′ (⊥ b)", "relative_intensity": 3, "raman_active": true, "kinetic_energy": "O 63%, Al 32%"}, {"frequency_cm-1": 456, "symmetry": "A′ (⊥ b)", "relative_intensity": 21, "raman_active": true, "kinetic_energy": "O 74%, Al 25%"}, {"frequency_cm-1": 487, "symmetry": "A′ (⊥ b)", "relative_intensity": 72, "raman_active": true, "kinetic_energy": "Al 56%, O 42%"}, {"frequency_cm-1": 494, "symmetry": "A″ (∥ b)", "relative_intensity": 53, "raman_active": true, "kinetic_energy": "O 57%, Al 43%"}, {"frequency_cm-1": 497, "symmetry": "A′ (⊥ b)", "relative_intensity": 47, "raman_active": true, "kinetic_energy": "Al 50%, O 46%"}, {"frequency_cm-1": 505, "symmetry": "A′ (⊥ b)", "relative_intensity": 28, "raman_active": true, "kinetic_energy": "Al 56%, O 42%"}, {"frequency_cm-1": 513, "symmetry": "A″ (∥ b)", "relative_intensity": 61, "raman_active": true, "kinetic_energy": "O 58%, Al 42%"}, {"frequency_cm-1": 524, "symmetry": "A′ (⊥ b)", "relative_intensity": 47, "raman_active": true, "kinetic_energy": "Al 54%, O 45%"}, {"frequency_cm-1": 532, "symmetry": "A′ (⊥ b)", "relative_intensity": 13, "raman_active": true, "kinetic_energy": "Al 56%, O 39%"}, {"frequency_cm-1": 541, "symmetry": "A″ (∥ b)", "relative_intensity": 46, "raman_active": true, "kinetic_energy": "O 66%, Al 33%"}, {"frequency_cm-1": 545, "symmetry": "A′ (⊥ b)", "relative_intensity": 26, "raman_active": true, "kinetic_energy": "Al 53%, O 45%"}, {"frequency_cm-1": 551, "symmetry": "A′ (⊥ b)", "relative_intensity": 2, "raman_active": true, "kinetic_energy": "O 55%, Al 41%"}, {"frequency_cm-1": 563, "symmetry": "A″ (∥ b)", "relative_intensity": 58, "raman_active": true, "kinetic_energy": "O 58%, Al 41%"}, {"frequency_cm-1": 564, "symmetry": "A′ (⊥ b)", "relative_intensity": 8, "raman_active": true, "kinetic_energy": "O 56%, Al 41%"}, {"frequency_cm-1": 584, "symmetry": "A′ (⊥ b)", "relative_intensity": 40, "raman_active": true, "kinetic_energy": "Al 56%, O 42%"}, {"frequency_cm-1": 594, "symmetry": "A′ (⊥ b)", "relative_intensity": 0, "raman_active": true, "kinetic_energy": "O 62%, Al 31%"}, {"frequency_cm-1": 610, "symmetry": "A′ (⊥ b)", "relative_intensity": 4, "raman_active": true, "kinetic_energy": "Al 61%, O 39%"}, {"frequency_cm-1": 638, "symmetry": "A′ (⊥ b)", "relative_intensity": 9, "raman_active": true, "kinetic_energy": "O 50%, Al 27%, Si 23%"}, {"frequency_cm-1": 648, "symmetry": "A′ (⊥ b)", "relative_intensity": 9, "raman_active": true, "kinetic_energy": "O 67%, Al 31%"}, {"frequency_cm-1": 712, "symmetry": "A′ (⊥ b)", "relative_intensity": 2, "raman_active": true, "kinetic_energy": "O 73%, Al 26%"}, {"frequency_cm-1": 724, "symmetry": "A′ (⊥ b)", "relative_intensity": 53, "raman_active": true, "kinetic_energy": "O 69%, Al 25%"}, {"frequency_cm-1": 735, "symmetry": "A′ (⊥ b)", "relative_intensity": 19, "raman_active": true, "kinetic_energy": "O 67%, Al 19%"}, {"frequency_cm-1": 747, "symmetry": "A′ (⊥ b)", "relative_intensity": 1, "raman_active": true, "kinetic_energy": "O 73%, Al 20%"}, {"frequency_cm-1": 748, "symmetry": "A″ (∥ b)", "relative_intensity": 25, "raman_active": true, "kinetic_energy": "O 68%, Al 32%"}, {"frequency_cm-1": 753, "symmetry": "A′ (⊥ b)", "relative_intensity": 10, "raman_active": true, "kinetic_energy": "O 64%, Al 27%"}, {"frequency_cm-1": 765, "symmetry": "A′ (⊥ b)", "relative_intensity": 41, "raman_active": true, "kinetic_energy": "O 73%, Al 24%"}, {"frequency_cm-1": 775, "symmetry": "A′ (⊥ b)", "relative_intensity": 16, "raman_active": true, "kinetic_energy": "O 64%, Al 29%"}, {"frequency_cm-1": 785, "symmetry": "A′ (⊥ b)", "relative_intensity": 40, "raman_active": true, "kinetic_energy": "O 66%, Al 30%"}, {"frequency_cm-1": 802, "symmetry": "A″ (∥ b)", "relative_intensity": 26, "raman_active": true, "kinetic_energy": "O 68%, Al 32%"}, {"frequency_cm-1": 820, "symmetry": "A′ (⊥ b)", "relative_intensity": 18, "raman_active": true, "kinetic_energy": "O 74%, Al 17%"}, {"frequency_cm-1": 822, "symmetry": "A′ (⊥ b)", "relative_intensity": 20, "raman_active": true, "kinetic_energy": "O 75%, Al 20%"}, {"frequency_cm-1": 827, "symmetry": "A″ (∥ b)", "relative_intensity": 16, "raman_active": true, "kinetic_energy": "O 68%, Al 32%"}, {"frequency_cm-1": 832, "symmetry": "A″ (∥ b)", "relative_intensity": 29, "raman_active": true, "kinetic_energy": "O 68%, Al 32%"}, {"frequency_cm-1": 838, "symmetry": "A″ (∥ b)", "relative_intensity": 41, "raman_active": true, "kinetic_energy": "O 72%, Si 28%", "motion": "stretches Si–O"}, {"frequency_cm-1": 841, "symmetry": "A′ (⊥ b)", "relative_intensity": 100, "raman_active": true, "kinetic_energy": "O 63%, Al 28%"}, {"frequency_cm-1": 843, "symmetry": "A″ (∥ b)", "relative_intensity": 28, "raman_active": true, "kinetic_energy": "O 67%, Al 33%"}, {"frequency_cm-1": 851, "symmetry": "A″ (∥ b)", "relative_intensity": 50, "raman_active": true, "kinetic_energy": "O 68%, Si 32%", "motion": "stretches Si–O"}, {"frequency_cm-1": 878, "symmetry": "A′ (⊥ b)", "relative_intensity": 30, "raman_active": true, "kinetic_energy": "O 70%, Al 28%"}, {"frequency_cm-1": 888, "symmetry": "A′ (⊥ b)", "relative_intensity": 8, "raman_active": true, "kinetic_energy": "O 75%, Al 24%"}, {"frequency_cm-1": 896, "symmetry": "A″ (∥ b)", "relative_intensity": 28, "raman_active": true, "kinetic_energy": "O 67%, Al 33%"}, {"frequency_cm-1": 917, "symmetry": "A′ (⊥ b)", "relative_intensity": 24, "raman_active": true, "kinetic_energy": "O 72%, Al 27%"}, {"frequency_cm-1": 949, "symmetry": "A′ (⊥ b)", "relative_intensity": 8, "raman_active": true, "kinetic_energy": "O 70%, Si 17%"}, {"frequency_cm-1": 998, "symmetry": "A′ (⊥ b)", "relative_intensity": 5, "raman_active": true, "kinetic_energy": "O 68%, Al 16%, Si 15%", "motion": "stretches Si–O"}, {"frequency_cm-1": 1018, "symmetry": "A′ (⊥ b)", "relative_intensity": 2, "raman_active": true, "kinetic_energy": "O 67%, Si 19%", "motion": "stretches Si–O"}, {"frequency_cm-1": 1034, "symmetry": "A′ (⊥ b)", "relative_intensity": 15, "raman_active": true, "kinetic_energy": "O 70%, Si 24%", "motion": "stretches Si–O"}, {"frequency_cm-1": 1239, "symmetry": "A′ (⊥ b)", "relative_intensity": 40, "raman_active": true, "kinetic_energy": "O 73%, Si 23%", "motion": "stretches Si–O"}]}, "ground_state": {"method": "r²SCAN", "program": "dft", "energy_above_hull_meV_per_atom": 75, "magnetic_order": "none"}, "notes_on_the_results": {"notes": ["The Born charges, as means over directions and each element's atoms, are 2.75 for Al, 3.23 for Si and −1.79 for O. A line's dipole needn't follow from the mean Born charges, since their principal values run from 2.10 to 3.61 for Al and from −2.64 to −1.02 for O.", "The remaining notes are on the crystal's structure and ground state.", "Learned potentials relaxed some other structures of this formula and put them higher, and DFT didn't calculate them, so one may still be lower."]}, "run_times": {"this_property": ["r²SCAN DFPT Γ-point phonons, permittivity and Born charges with their ground state (31 atoms, 30 k-points, further k-points of its own for the field's response): 85 s on 16 vCPUs (AMD EPYC)."]}}